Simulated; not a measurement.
{"material": "In₀.₂₅Al₀.₇₅P₀.₄₃₇₅Sb₀.₅₆₂₅/Zn₀.₃₁₂₅Cd₀.₆₈₇₅S₀.₄₃₇₅Se₀.₅₆₂₅ on In₀.₆₂₅Ga₀.₃₇₅As(110)", "family": "junctions between semiconductors of different families", "design": {"substrate": "In0.625Ga0.375As", "face": "110", "first": "In0.25Al0.75P0.4375Sb0.5625", "second": "Zn0.3125Cd0.6875S0.4375Se0.5625"}, "junction": "In₀.₂₅Al₀.₇₅P₀.₄₃₇₅Sb₀.₅₆₂₅/Zn₀.₃₁₂₅Cd₀.₆₈₇₅S₀.₄₃₇₅Se₀.₅₆₂₅ on In₀.₆₂₅Ga₀.₃₇₅As(110)", "substrate": "In0.625Ga0.375As", "face": "110", "method": "VASP 6.6.1. Each layer is strained to the substrate's lattice and relaxed in r²SCAN+rVV10. Its band edges are HSE06's, plus the shift that spin–orbit coupling gives the valence edge in r²SCAN. A superlattice of the two, relaxed in r²SCAN, lines them up. An alloy's conduction edge is the centre of its lowest unfolded valley. In the first layer, high levels have a lower weight in that centre, which falls to nothing between 1.2 and 1.6 eV above the mean energy of the lower half of the valley's weight. In both layers, the small cell gives only each valley's mean over its equivalent points, which is split as the same strain splits it in the parent crystals, by their HSE06 runs. A parent with no gap, or with no run under this sign of strain, takes a similar crystal's splitting. An alloy's valence edge comes from the centre of its cell's three top levels, split again by the standard three-band formula, with its parents' calculated splitting under this strain and the cell's own strength of spin–orbit coupling.", "check_against_measurements": {"summary": "Against 14 measured junctions between families, the barrier for holes missed by 0.38 eV on average and by up to 0.75. Ten have germanium or its tin alloy as one side, six of them from one laboratory, and all ten steps came out too large in size. Only two join a III–V to a II–VI, and both came out about 0.2 eV too small. The other two, with silicon and copper chloride, came out 0.6 eV too small, and silicon-rich layers were left out of these rules after that was seen. Ten were measured on (001), where the offset depends on the interface's make-up, and all were calculated on (110). Barriers for electrons missed by 0.34 on average, their changes were no better than predicting none, and the gaps weren't scored.", "properties": {"barrier for holes": {"bar": "missed, with values 0.38 eV off on average against a bar of 0.34, though its error in a change is 0.17 where predicting no change has 0.49", "least_change_taken_as_resolved": "0.65 eV"}}, "failed": {"barrier for electrons": "an error in a change of 0.34 eV, against a bar of 0.17 and 0.33 for predicting no change"}}, "limits": "The atoms are at rest and the interfaces abrupt. Each layer is taken as coherent and uniform, whether or not it could be grown so. This method's gaps are mostly too small, by up to about 0.3 eV in cubic III–V compounds, 0.5 in cubic II–VI ones and 0.9 in ZnO, so it can close a narrow gap that is really open. Real interfaces between families mix and dope each other, which is left out. Against the centre of the top levels in cells of 256 atoms, in r²SCAN without spin–orbit coupling, an alloy's valence edge was mostly within 0.04 eV, but up to 0.12 too low in alloys of very unlike anions, whose highest, partly localised level lay up to 0.18 above it. The small cell also mixes the valleys, so the conduction edge can lie 0.3 eV or more above the cell's lowest level, and is then uncertain by about 0.1. The check against measurements was made without the lower weight of high levels or the parents' splitting of the valleys, so it doesn't test those steps.", "definition": "A barrier is the step in energy that a carrier meets in passing from the first layer into the second, as the mean of the superlattice's two interfaces. For electrons it is the second layer's conduction edge less the first's, and for holes the first layer's valence edge less the second's.", "barriers_eV": {"HSE06": {"electrons": -0.917, "holes": 1.133}, "HSE06 with spin–orbit coupling": {"electrons": -0.917, "holes": 1.211}}, "alignment_as_calculated": "of type II, with electrons in the second layer and holes in the first, whose edges lie 0.55 eV apart (within the method's error of touching)", "first_layer": {"material": "In0.25Al0.75P0.4375Sb0.5625", "cell": "one special quasirandom structure of 32 atoms", "unstrained_a_by_Vegards_law_A": 5.955, "mean_strain_in_plane_percent": -0.54, "strain_along_growth_axis_percent": 0.0, "mean_tensile_stress_in_plane_GPa": -0.4, "mean_bond_lengths_A": {"Al–P": 2.414, "Al–Sb": 2.644, "In–P": 2.562, "In–Sb": 2.769}, "band_gap_eV": {"HSE06": 1.6, "HSE06 with spin–orbit coupling": 1.464}, "HSE06_valleys_above_conduction_edge_eV": {"X": [0.05, 0.05, 0.0], "Δ": [0.1, 0.1, 0.06], "Γ": [0.33], "L": [0.42, 0.42, 0.34, 0.34]}, "splitting_of_top_two_valence_bands_from_its_parents_under_this_strain_eV": 0.044, "small_cells_own_highest_level_above_the_valence_edge_eV": 0.093, "structure_before_relaxing": {"cell_A": [[8.376, 0.0, 0.0], [0.0, 11.846, 0.0], [0.0, 0.0, 8.449]], "symbols": ["Al", "P", "In", "Sb", "Al", "P", "In", "P", "Al", "Sb", "In", "Sb", "Al", "P", "Al", "P", "Al", "Sb", "Al", "Sb", "Al", "P", "Al", "Sb", "Al", "Sb", "Al", "Sb", "In", "Sb", "Al", "P"], "positions_A": [[0.0, 0.0, 1.056], [0.0, 1.481, 3.168], [2.094, 2.962, 3.168], [2.094, 4.442, 1.056], [0.0, 0.0, 5.281], [0.0, 1.481, 7.393], [2.094, 2.962, 7.393], [2.094, 4.442, 5.281], [0.0, 5.923, 1.056], [0.0, 7.404, 3.168], [2.094, 8.884, 3.168], [2.094, 10.365, 1.056], [0.0, 5.923, 5.281], [0.0, 7.404, 7.393], [2.094, 8.884, 7.393], [2.094, 10.365, 5.281], [4.188, 0.0, 1.056], [4.188, 1.481, 3.168], [6.282, 2.962, 3.168], [6.282, 4.442, 1.056], [4.188, 0.0, 5.281], [4.188, 1.481, 7.393], [6.282, 2.962, 7.393], [6.282, 4.442, 5.281], [4.188, 5.923, 1.056], [4.188, 7.404, 3.168], [6.282, 8.884, 3.168], [6.282, 10.365, 1.056], [4.188, 5.923, 5.281], [4.188, 7.404, 7.393], [6.282, 8.884, 7.393], [6.282, 10.365, 5.281]]}, "structure_after_relaxing": {"cell_A": [[8.376, 0.0, 0.0], [0.0, 11.846, 0.0], [0.0, 0.0, 8.422]], "symbols": ["Al", "P", "In", "Sb", "Al", "P", "In", "P", "Al", "Sb", "In", "Sb", "Al", "P", "Al", "P", "Al", "Sb", "Al", "Sb", "Al", "P", "Al", "Sb", "Al", "Sb", "Al", "Sb", "In", "Sb", "Al", "P"], "positions_A": [[-0.044, 0.224, 1.057], [-0.067, 1.314, 3.227], [1.916, 2.938, 3.285], [2.06, 4.544, 1.015], [-0.035, -0.013, 5.311], [-0.094, 1.335, 7.336], [2.061, 2.78, 7.283], [1.924, 4.419, 5.341], [-0.039, 6.123, 0.83], [-0.065, 7.372, 3.206], [2.074, 9.116, 3.293], [2.032, 10.522, 0.916], [0.099, 5.918, 5.429], [0.016, 7.484, 7.255], [1.919, 8.966, 7.214], [2.042, 10.542, 5.415], [4.22, 0.087, 0.859], [4.237, 1.363, 3.206], [6.469, 2.8, 3.169], [6.357, 4.333, 0.981], [4.212, -0.146, 5.428], [4.265, 1.367, 7.284], [6.295, 2.647, 7.341], [6.418, 4.278, 5.319], [4.266, 5.962, 1.024], [4.274, 7.47, 3.164], [6.322, 9.077, 3.365], [6.335, 10.374, 1.025], [4.075, 5.732, 5.286], [4.18, 7.557, 7.356], [6.46, 8.923, 7.194], [6.331, 10.435, 5.334]]}}, "second_layer": {"material": "Zn0.3125Cd0.6875S0.4375Se0.5625", "cell": "one special quasirandom structure of 32 atoms", "unstrained_a_by_Vegards_law_A": 5.855, "mean_strain_in_plane_percent": 1.16, "strain_along_growth_axis_percent": -1.34, "mean_tensile_stress_in_plane_GPa": 1.1, "mean_bond_lengths_A": {"Cd–S": 2.552, "Cd–Se": 2.638, "Zn–S": 2.366, "Zn–Se": 2.484}, "band_gap_eV": {"HSE06": 1.816, "HSE06 with spin–orbit coupling": 1.758}, "HSE06_valleys_above_conduction_edge_eV": {"Γ": [0.0], "L": [1.66, 1.66, 1.81, 1.81], "X": [2.16, 2.16, 2.17], "Δ": [2.28, 2.28, 2.28]}, "splitting_of_top_two_valence_bands_from_its_parents_under_this_strain_eV": 0.077, "small_cells_own_highest_level_above_the_valence_edge_eV": 0.038, "structure_before_relaxing": {"cell_A": [[8.376, 0.0, 0.0], [0.0, 11.846, 0.0], [0.0, 0.0, 8.223]], "symbols": ["Zn", "Se", "Zn", "S", "Cd", "S", "Cd", "S", "Cd", "Se", "Cd", "Se", "Zn", "S", "Cd", "S", "Cd", "Se", "Zn", "Se", "Cd", "Se", "Zn", "S", "Cd", "Se", "Cd", "Se", "Cd", "S", "Cd", "Se"], "positions_A": [[0.0, 0.0, 1.028], [0.0, 1.481, 3.084], [2.094, 2.962, 3.084], [2.094, 4.442, 1.028], [0.0, 0.0, 5.139], [0.0, 1.481, 7.195], [2.094, 2.962, 7.195], [2.094, 4.442, 5.139], [0.0, 5.923, 1.028], [0.0, 7.404, 3.084], [2.094, 8.884, 3.084], [2.094, 10.365, 1.028], [0.0, 5.923, 5.139], [0.0, 7.404, 7.195], [2.094, 8.884, 7.195], [2.094, 10.365, 5.139], [4.188, 0.0, 1.028], [4.188, 1.481, 3.084], [6.282, 2.962, 3.084], [6.282, 4.442, 1.028], [4.188, 0.0, 5.139], [4.188, 1.481, 7.195], [6.282, 2.962, 7.195], [6.282, 4.442, 5.139], [4.188, 5.923, 1.028], [4.188, 7.404, 3.084], [6.282, 8.884, 3.084], [6.282, 10.365, 1.028], [4.188, 5.923, 5.139], [4.188, 7.404, 7.195], [6.282, 8.884, 7.195], [6.282, 10.365, 5.139]]}, "structure_after_relaxing": {"cell_A": [[8.376, 0.0, 0.0], [0.0, 11.846, 0.0], [0.0, 0.0, 8.169]], "symbols": ["Zn", "Se", "Zn", "S", "Cd", "S", "Cd", "S", "Cd", "Se", "Cd", "Se", "Zn", "S", "Cd", "S", "Cd", "Se", "Zn", "Se", "Cd", "Se", "Zn", "S", "Cd", "Se", "Cd", "Se", "Cd", "S", "Cd", "Se"], "positions_A": [[-0.022, 0.168, 0.978], [0.021, 1.632, 2.988], [2.047, 3.095, 3.085], [2.081, 4.351, 1.117], [0.031, 0.091, 5.142], [-0.1, 1.54, 7.237], [1.996, 2.988, 7.143], [1.964, 4.431, 5.029], [0.039, 5.837, 0.98], [0.009, 7.247, 3.193], [2.031, 8.942, 3.095], [1.964, 10.518, 0.967], [-0.002, 5.746, 5.147], [0.025, 7.206, 7.008], [2.056, 8.784, 7.095], [2.067, 10.421, 5.146], [4.209, 0.111, 1.048], [4.173, 1.785, 3.108], [6.338, 3.028, 3.151], [6.301, 4.276, 1.004], [4.126, 0.038, 5.085], [4.293, 1.689, 7.113], [6.403, 2.951, 7.081], [6.44, 4.339, 5.14], [4.151, 5.798, 0.979], [4.159, 7.372, 3.079], [6.322, 8.855, 3.035], [6.413, 10.478, 0.973], [4.221, 5.709, 5.141], [4.163, 7.326, 7.126], [6.317, 8.698, 7.152], [6.281, 10.393, 5.14]]}}, "superlattice_before_relaxing": {"cell_A": [[8.376, 0.0, 0.0], [0.0, 11.846, 0.0], [0.0, 0.0, 33.181]], "symbols": ["Al", "P", "In", "Sb", "Al", "P", "In", "P", "Al", "Sb", "In", "Sb", "Al", "P", "Al", "P", "Al", "Sb", "Al", "Sb", "Al", "P", "Al", "Sb", "Al", "Sb", "Al", "Sb", "In", "Sb", "Al", "P", "Al", "P", "In", "Sb", "Al", "P", "In", "P", "Al", "Sb", "In", "Sb", "Al", "P", "Al", "P", "Al", "Sb", "Al", "Sb", "Al", "P", "Al", "Sb", "Al", "Sb", "Al", "Sb", "In", "Sb", "Al", "P", "Zn", "Se", "Zn", "S", "Cd", "S", "Cd", "S", "Cd", "Se", "Cd", "Se", "Zn", "S", "Cd", "S", "Cd", "Se", "Zn", "Se", "Cd", "Se", "Zn", "S", "Cd", "Se", "Cd", "Se", "Cd", "S", "Cd", "Se", "Zn", "Se", "Zn", "S", "Cd", "S", "Cd", "S", "Cd", "Se", "Cd", "Se", "Zn", "S", "Cd", "S", "Cd", "Se", "Zn", "Se", "Cd", "Se", "Zn", "S", "Cd", "Se", "Cd", "Se", "Cd", "S", "Cd", "Se"], "positions_A": [[8.332, 0.224, 1.057], [8.309, 1.314, 3.227], [1.916, 2.938, 3.285], [2.06, 4.544, 1.015], [8.341, 11.833, 5.311], [8.283, 1.335, 7.336], [2.061, 2.78, 7.283], [1.924, 4.419, 5.341], [8.338, 6.123, 0.83], [8.311, 7.372, 3.206], [2.074, 9.116, 3.293], [2.032, 10.522, 0.916], [0.099, 5.918, 5.429], [0.016, 7.484, 7.255], [1.919, 8.966, 7.214], [2.042, 10.542, 5.415], [4.22, 0.087, 0.859], [4.237, 1.363, 3.206], [6.469, 2.8, 3.169], [6.357, 4.333, 0.981], [4.212, 11.7, 5.428], [4.265, 1.367, 7.284], [6.295, 2.647, 7.341], [6.418, 4.278, 5.319], [4.266, 5.962, 1.024], [4.274, 7.47, 3.164], [6.322, 9.077, 3.365], [6.335, 10.374, 1.025], [4.075, 5.732, 5.286], [4.18, 7.557, 7.356], [6.46, 8.923, 7.194], [6.331, 10.435, 5.334], [8.332, 0.224, 9.479], [8.309, 1.314, 11.649], [1.916, 2.938, 11.706], [2.06, 4.544, 9.437], [8.341, 11.833, 13.733], [8.283, 1.335, 15.758], [2.061, 2.78, 15.705], [1.924, 4.419, 13.763], [8.338, 6.123, 9.252], [8.311, 7.372, 11.628], [2.074, 9.116, 11.714], [2.032, 10.522, 9.338], [0.099, 5.918, 13.851], [0.016, 7.484, 15.677], [1.919, 8.966, 15.636], [2.042, 10.542, 13.837], [4.22, 0.087, 9.281], [4.237, 1.363, 11.627], [6.469, 2.8, 11.591], [6.357, 4.333, 9.403], [4.212, 11.7, 13.85], [4.265, 1.367, 15.706], [6.295, 2.647, 15.763], [6.418, 4.278, 13.741], [4.266, 5.962, 9.445], [4.274, 7.47, 11.586], [6.322, 9.077, 11.786], [6.335, 10.374, 9.447], [4.075, 5.732, 13.708], [4.18, 7.557, 15.778], [6.46, 8.923, 15.616], [6.331, 10.435, 13.755], [8.355, 0.168, 17.821], [0.021, 1.632, 19.831], [2.047, 3.095, 19.929], [2.081, 4.351, 17.96], [0.031, 0.091, 21.985], [8.276, 1.54, 24.08], [1.996, 2.988, 23.987], [1.964, 4.431, 21.873], [0.039, 5.837, 17.824], [0.009, 7.247, 20.036], [2.031, 8.942, 19.938], [1.964, 10.518, 17.811], [8.374, 5.746, 21.99], [0.025, 7.206, 23.851], [2.056, 8.784, 23.938], [2.067, 10.421, 21.989], [4.209, 0.111, 17.892], [4.173, 1.785, 19.951], [6.338, 3.028, 19.994], [6.301, 4.276, 17.848], [4.126, 0.038, 21.928], [4.293, 1.689, 23.956], [6.403, 2.951, 23.924], [6.44, 4.339, 21.984], [4.151, 5.798, 17.823], [4.159, 7.372, 19.923], [6.322, 8.855, 19.879], [6.413, 10.478, 17.817], [4.221, 5.709, 21.984], [4.163, 7.326, 23.969], [6.317, 8.698, 23.996], [6.281, 10.393, 21.984], [8.355, 0.168, 25.99], [0.021, 1.632, 28.0], [2.047, 3.095, 28.098], [2.081, 4.351, 26.129], [0.031, 0.091, 30.154], [8.276, 1.54, 32.249], [1.996, 2.988, 32.156], [1.964, 4.431, 30.042], [0.039, 5.837, 25.993], [0.009, 7.247, 28.205], [2.031, 8.942, 28.107], [1.964, 10.518, 25.979], [8.374, 5.746, 30.159], [0.025, 7.206, 32.02], [2.056, 8.784, 32.107], [2.067, 10.421, 30.158], [4.209, 0.111, 26.061], [4.173, 1.785, 28.12], [6.338, 3.028, 28.163], [6.301, 4.276, 26.017], [4.126, 0.038, 30.097], [4.293, 1.689, 32.125], [6.403, 2.951, 32.093], [6.44, 4.339, 30.153], [4.151, 5.798, 25.992], [4.159, 7.372, 28.092], [6.322, 8.855, 28.048], [6.413, 10.478, 25.986], [4.221, 5.709, 30.153], [4.163, 7.326, 32.138], [6.317, 8.698, 32.165], [6.281, 10.393, 30.152]]}, "superlattice_after_relaxing": {"cell_A": [[8.376, 0.0, 0.0], [0.0, 11.846, 0.0], [0.0, 0.0, 33.181]], "symbols": ["Al", "P", "In", "Sb", "Al", "P", "In", "P", "Al", "Sb", "In", "Sb", "Al", "P", "Al", "P", "Al", "Sb", "Al", "Sb", "Al", "P", "Al", "Sb", "Al", "Sb", "Al", "Sb", "In", "Sb", "Al", "P", "Al", "P", "In", "Sb", "Al", "P", "In", "P", "Al", "Sb", "In", "Sb", "Al", "P", "Al", "P", "Al", "Sb", "Al", "Sb", "Al", "P", "Al", "Sb", "Al", "Sb", "Al", "Sb", "In", "Sb", "Al", "P", "Zn", "Se", "Zn", "S", "Cd", "S", "Cd", "S", "Cd", "Se", "Cd", "Se", "Zn", "S", "Cd", "S", "Cd", "Se", "Zn", "Se", "Cd", "Se", "Zn", "S", "Cd", "Se", "Cd", "Se", "Cd", "S", "Cd", "Se", "Zn", "Se", "Zn", "S", "Cd", "S", "Cd", "S", "Cd", "Se", "Cd", "Se", "Zn", "S", "Cd", "S", "Cd", "Se", "Zn", "Se", "Cd", "Se", "Zn", "S", "Cd", "Se", "Cd", "Se", "Cd", "S", "Cd", "Se"], "positions_A": [[8.325, 0.324, 1.129], [8.306, 1.44, 3.275], [1.917, 3.061, 3.355], [2.086, 4.631, 1.08], [8.335, 11.969, 5.369], [8.28, 1.496, 7.371], [2.064, 2.938, 7.342], [1.927, 4.571, 5.391], [8.333, 6.096, 0.958], [8.315, 7.532, 3.235], [2.066, 9.295, 3.337], [2.042, 10.638, 0.918], [0.101, 6.069, 5.452], [0.014, 7.623, 7.294], [1.918, 9.102, 7.278], [2.037, 10.68, 5.485], [4.227, 0.189, 1.012], [4.231, 1.491, 3.316], [6.455, 2.922, 3.202], [6.316, 4.433, 1.006], [4.208, 11.828, 5.514], [4.264, 1.524, 7.336], [6.291, 2.808, 7.386], [6.415, 4.429, 5.343], [4.253, 6.069, 0.951], [4.26, 7.635, 3.076], [6.313, 9.213, 3.475], [6.324, 10.49, 1.167], [4.072, 5.892, 5.216], [4.177, 7.682, 7.338], [6.457, 9.056, 7.274], [6.326, 10.569, 5.43], [8.332, 0.383, 9.507], [8.307, 1.492, 11.663], [1.922, 3.113, 11.809], [2.052, 4.687, 9.509], [8.333, 11.983, 13.702], [8.282, 1.419, 15.722], [2.045, 2.853, 15.729], [1.935, 4.61, 13.883], [8.335, 6.263, 9.278], [8.305, 7.521, 11.635], [2.076, 9.249, 11.782], [2.032, 10.668, 9.402], [0.105, 6.115, 13.87], [0.041, 7.672, 15.672], [1.937, 9.14, 15.696], [2.045, 10.708, 13.89], [4.216, 0.244, 9.321], [4.24, 1.536, 11.643], [6.465, 2.98, 11.682], [6.354, 4.483, 9.463], [4.215, 11.862, 13.835], [4.263, 1.53, 15.651], [6.306, 2.744, 15.855], [6.432, 4.448, 13.869], [4.257, 6.1, 9.441], [4.273, 7.603, 11.587], [6.313, 9.216, 11.822], [6.332, 10.531, 9.503], [4.095, 5.93, 13.762], [4.174, 7.728, 15.864], [6.46, 9.062, 15.639], [6.323, 10.577, 13.781], [8.375, 0.114, 17.666], [0.017, 1.482, 19.763], [2.023, 2.968, 19.855], [2.034, 4.243, 17.872], [0.03, -0.07, 21.918], [8.282, 1.361, 24.036], [2.003, 2.813, 23.929], [1.962, 4.268, 21.821], [0.05, 5.919, 17.555], [-0.007, 7.05, 19.96], [2.028, 8.723, 19.877], [1.944, 10.41, 17.793], [8.374, 5.589, 21.944], [0.025, 7.05, 23.807], [2.061, 8.634, 23.867], [2.067, 10.255, 21.899], [4.189, 0.072, 17.699], [4.16, 1.642, 19.861], [6.342, 2.868, 19.972], [6.328, 4.171, 17.842], [4.124, -0.113, 21.841], [4.301, 1.506, 23.904], [6.411, 2.779, 23.885], [6.442, 4.17, 21.958], [4.129, 5.732, 17.759], [4.166, 7.182, 19.974], [6.314, 8.668, 19.741], [6.432, 10.385, 17.706], [4.225, 5.536, 22.022], [4.169, 7.178, 23.981], [6.319, 8.564, 23.901], [6.28, 10.227, 21.852], [8.358, -0.006, 25.954], [0.027, 1.437, 27.988], [2.044, 2.916, 28.022], [2.084, 4.188, 26.069], [0.042, -0.07, 30.194], [8.255, 1.479, 32.283], [2.019, 2.932, 32.138], [1.964, 4.262, 29.948], [0.042, 5.694, 25.972], [0.013, 7.093, 28.204], [2.03, 8.795, 28.049], [1.972, 10.355, 25.918], [8.376, 5.57, 30.151], [-0.007, 7.083, 32.045], [2.059, 8.684, 32.16], [2.07, 10.252, 30.112], [4.216, -0.046, 26.034], [4.179, 1.607, 28.118], [6.354, 2.847, 28.087], [6.308, 4.114, 25.967], [4.127, -0.129, 30.115], [4.321, 1.537, 32.175], [6.397, 2.949, 32.07], [6.436, 4.184, 30.051], [4.16, 5.647, 26.004], [4.166, 7.228, 28.1], [6.333, 8.714, 28.02], [6.415, 10.306, 25.932], [4.216, 5.527, 30.127], [4.199, 7.17, 32.128], [6.318, 8.679, 32.279], [6.292, 10.239, 30.141]]}, "run_times": ["r²SCAN+rVV10 relaxation of a strained layer in VASP, 2 runs (32 atoms): 2,004 to 3,080 s each on 16 vCPUs (AMD EPYC).", "r²SCAN and HSE06 levels of a strained layer in VASP, 2 runs (32 atoms): 874 to 2,116 s each on 16 vCPUs (AMD EPYC).", "r²SCAN levels of a strained layer, without and with spin–orbit coupling, in VASP, 2 runs (32 atoms): 810 to 843 s each on 16 vCPUs (AMD EPYC).", "r²SCAN relaxation of the superlattice in VASP (128 atoms): 3,624 s on 60 vCPUs (AMD EPYC)."]}